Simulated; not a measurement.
{"formula": "Ta5Cr4Mn", "space_group": "P4/mmm", "property": "electric field gradients and quadrupole couplings", "method": {"name": "r²SCAN", "program": "dft", "known_error": "In our tests on 74 crystals, none a known magnet or with a U, 83 quadrupole couplings lay typically 10% from the measured ones, but small ones can be far off, and in four salts with nearly degenerate d orbitals Fe's Mössbauer splittings were mostly 1.6 to 3 times too large."}, "notes": ["The gradients are for atoms at rest. Vzz is the tensor's principal value of largest size. A coupling is the size of eQVzz/h, for the isotope's tabulated quadrupole moment Q (Stone, IAEA, INDC(NDS)-0833, 2021). A site's number counts its element's sites in the structure's order.", "Spin–orbit coupling is left out, which can move the gradients at and beside Ta. In our tests it moved some heavy elements' by next to nothing, and Bi's in Bi₂Se₃ by over half.", "The gradients are those of the magnetic state, whose order, uneven filling of the orbitals or slight distortion can give a site a gradient or an asymmetry that the structure's symmetry forbids. Where it makes a site's atoms differ, the largest is given. An NQR line leaves out the hyperfine field of that order, which would split it.", "The remaining notes are on the crystal's structure and ground state.", "r²SCAN puts the magnetic metals Cr, Fe and Co too low in energy beside many of their compounds, so one that has been made can seem unstable, most of all where that element is among its competing phases.", "r²SCAN can give a metal moments that are too large, or that the real one lacks, and can choose the wrong order."], "structure": {"cell": {"a": 3.079, "c": 15.494}, "sites": [["Ta", "1a", 0, 0, 0], ["Ta", "2g", 0, 0, 0.2013], ["Ta", "2g", 0, 0, 0.4024], ["Cr", "2h", 0.5, 0.5, 0.1012], ["Cr", "2h", 0.5, 0.5, 0.3012], ["Mn", "1d", 0.5, 0.5, 0.5]], "relaxed_in": "r²SCAN", "starting_structure": "a calculated one from the Alexandria database"}, "values": {"sites": {"Ta1": {"Vzz_1e21_V_per_m2": -1.5, "asymmetry": 0.0, "isotope": "181Ta", "quadrupole_coupling_size_MHz": 115, "highest_NQR_line_MHz": 24.6}, "Ta2": {"Vzz_1e21_V_per_m2": 0.27, "asymmetry": 0.0, "isotope": "181Ta", "quadrupole_coupling_size_MHz": 20.7, "highest_NQR_line_MHz": 4.43}, "Ta3": {"Vzz_1e21_V_per_m2": -0.53, "asymmetry": 0.0, "isotope": "181Ta", "quadrupole_coupling_size_MHz": 40.9, "highest_NQR_line_MHz": 8.76}, "Cr1": {"Vzz_1e21_V_per_m2": 0.26, "asymmetry": 0.0, "isotope": "53Cr", "quadrupole_coupling_size_MHz": 0.948, "highest_NQR_line_MHz": 0.474}, "Cr2": {"Vzz_1e21_V_per_m2": 0.57, "asymmetry": 0.0, "isotope": "53Cr", "quadrupole_coupling_size_MHz": 2.07, "highest_NQR_line_MHz": 1.03}, "Mn": {"Vzz_1e21_V_per_m2": -1.37, "asymmetry": 0.0, "Vzz_axis": "along c", "isotope": "55Mn", "quadrupole_coupling_size_MHz": 11.0, "highest_NQR_line_MHz": 3.29}}}, "ground_state": {"method": "r²SCAN", "program": "dft", "energy_above_hull_meV_per_atom": 68, "magnetic_order": "antiferromagnetic"}, "notes_on_the_results": {"notes": ["By Löwdin's projections, Mn's d orbitals hold 5.98 electrons, and dxy + dx²−y² − (dxz + dyz)/2 − dz² is −0.02, with z along the axis of Vzz. These counts move charge from anions to cations, so they compare only between sites with like neighbours, and to about 0.03 electron. A positive imbalance makes Vzz more positive, but uneven p orbitals, which aren't counted, often outweigh it.", "At Ta1, Ta2, Ta3, Cr1 and Cr2, a coarser mesh of k-points may change the gradient by up to a quarter, or by 0.04 × 10²¹ V/m² where it is small."]}, "run_times": {"this_property": ["r²SCAN single point with electric field gradients, 2 runs (10 atoms, spin-polarised): 1.8 min (1,350 k-points) and 2.2 min (2,704 k-points) on 16 vCPUs (Intel Xeon).", "r²SCAN single point (10 atoms, 576 k-points, spin-polarised): 4.0 min on 4 vCPUs (Intel Xeon).", "Together these used 79 vCPU-minutes."]}}